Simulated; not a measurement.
{"series": "The residual resistivity of amorphous Ta–Ti–N with about 25 at.% N", "what_changes": "the share of Ti, in place of Ta", "about": "These values are gathered from the members' own records, and the series may have further members that aren't given here. A pair of members is compared in the methods that have both. The methods disagree on it if two put it in opposite orders, each by more than any stated margin, and it's otherwise too close to tell if one is within that margin. Signs are counted likewise. A percentage is null where the mean size is within the margin. Agreement between methods doesn't show that they're right.", "quantities": [{"quantity": "the residual resistivity, in µΩ·cm", "methods_and_checks": ["The Kubo–Greenwood formula on plane-wave DFT in VASP, with our own extrapolation from an added scattering rate η to none, in three glasses of about 140 atoms that a learned potential quenched, with their atoms at rest after relaxations by a learned potential and then PBEsol. The cells' scatter leaves a value unsure by several per cent or more, in all the methods alike, so close members' order is unsure. We haven't tested the size of the glass's cell, or the speed of its quench. This method missed its lab check on glasses. r²SCAN (or PBEsol, for one with moments) was off by a factor of 1.5 on average, where our limit for passing is 1.35, against the measured resistivities of 14 amorphous alloys of transition metals with Si, Al or N. It was too low for 12 of them, and sevenfold too low for the richest in Si. It also put two of Ti with Si in the wrong order, among three pairs that differ only in composition. All were of two elements, only one had N, and none had Cu, Ru, Rh, Ir, B, C, O or two transition metals."], "members": [{"member": "15.0 at.% Ti", "r²SCAN": 197.0, "PBEsol": 181.0, "LDA": 176.0}, {"member": "30.0 at.% Ti", "note": "A glass began to crystallise in its first quench, and was cooled again faster.", "r²SCAN": 194.0, "PBEsol": 180.0, "LDA": 176.0}, {"member": "45.0 at.% Ti", "note": "A glass has some crystalline order, by its bonds' orientations or its Bragg peaks.", "r²SCAN": 201.0, "PBEsol": 185.0, "LDA": 180.0}], "agreement": {"margin": 10.0, "all methods": {"on_each_member's_sign": {"agree": 3, "disagree": 0}, "on_each_pair's_order": {"agree": 0, "disagree": 0, "too_close_to_tell": 3}}, "PBEsol against r²SCAN": {"on_each_member's_sign": {"agree": 3, "disagree": 0}, "on_each_pair's_order": {"agree": 0, "disagree": 0, "too_close_to_tell": 3}, "mean_difference": -15.3, "mean_absolute_difference_as_percent_of_the_mean_size": 7.8, "mean_absolute_difference_in_changes_between_members_as_percent_of_their_mean_size": null}, "LDA against r²SCAN": {"on_each_member's_sign": {"agree": 3, "disagree": 0}, "on_each_pair's_order": {"agree": 0, "disagree": 0, "too_close_to_tell": 3}, "mean_difference": -20.0, "mean_absolute_difference_as_percent_of_the_mean_size": 10.1, "mean_absolute_difference_in_changes_between_members_as_percent_of_their_mean_size": null}}}]}